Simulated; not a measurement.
{"formula": "Rb5NbS4F2", "space_group": "Amm2", "property": "spin–orbit splittings at the band edges", "method": {"name": "r²SCAN with spin–orbit coupling", "program": "dft", "known_error": "In our tests on 11 semiconductors with no atom heavier than tellurium, r²SCAN's split-off energies were typically 5% under the measured ones (in Carrier and Wei, arXiv:cond-mat/0403409), while its gaps are usually too narrow, and its spin splittings have had only one test against measurement (Sakano et al., arXiv:1205.3005)."}, "notes": ["The bands, and so the gap, were made self-consistent with spin–orbit coupling, with no atom moved.", "Coordinates of k are in the reciprocal axes of the conventional cell.", "The remaining notes are on the crystal's structure and ground state.", "The gap in r²SCAN+rVV10 is typically 20 to 30% too narrow, by our tests."], "values": {"r²SCAN_gap_without_the_coupling_eV": 2.97, "r²SCAN_gap_with_the_coupling_eV": 2.97, "valence_top_at": "zone-boundary point k = (0.5, 1, 0)", "conduction_bottom_at": "zone-boundary point k = (0.5, 1, 0)", "valence_spin_splitting_meV": 0, "valence_spin_splitting_coefficient_α_eV_Å": "under 0.05", "conduction_spin_splitting_meV": 0, "conduction_spin_splitting_coefficient_α_eV_Å": "under 0.05"}, "structure": {"cell": {"a": 8.477, "b": 12.15, "c": 7.317}, "sites": [["Rb", "2a", 0, 0, 0], ["Rb", "8f", 0.225, 0.2041, 0.393], ["Nb", "2b", 0.5, 0, 0.883], ["S", "4c", 0.2788, 0, 0.7035], ["S", "4e", 0.5, 0.1482, 0.0732], ["F", "4d", 0, 0.2053, 0.1265]], "relaxed_in": "r²SCAN+rVV10", "starting_structure": "a calculated one from the Alexandria database"}, "ground_state": {"method": "r²SCAN+rVV10", "program": "dft", "energy_above_hull_meV_per_atom": 67, "magnetic_order": "none"}, "notes_on_the_results": {"notes": ["Without the coupling, the valence edge at the zone-boundary point k = (0.5, 1, 0) has three levels within 246 meV. With it, the second pair of levels there lies 220 meV lower than the first, and the third 251 meV lower. The closest fit to one threefold level has a split-off energy of 29 meV. That doesn't count as a value, since unrelated levels can fit so small an energy by chance.", "Without the coupling, the conduction edge isn't a threefold level that lies clear of the other bands, so it gets no split-off energy.", "Spins at the valence edge: the band's two branches lie within 1 meV of each other. Near the zone-boundary point k = (0.5, 1, 0) they have no splitting that is linear in k, or one with a coefficient under 0.05 eV Å.", "Spins at the conduction edge: the band's two branches lie within 1 meV of each other. Near the zone-boundary point k = (0.5, 1, 0) they have no splitting that is linear in k, or one with a coefficient under 0.05 eV Å. The fit gives about 0.017, which is too small to be resolved here."]}, "run_times": {"this_property": ["r²SCAN single point, 2 runs (12 atoms): 14 s (36 k-points) and 24 s (90 k-points) on 4 vCPUs (Intel Xeon).", "r²SCAN single point with band energies, 2 runs (12 atoms, 36 k-points): 9 s (bands at 4 k-points) and 36 s (bands at 44 k-points) on 4 vCPUs.", "r²SCAN+SOC single point with band energies (12 atoms, 36 k-points, with a search for the band edges over many further k-points): 60 s on 16 vCPUs (Intel Xeon).", "Together these used 22 vCPU-minutes."]}}